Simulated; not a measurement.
{"formula": "ZrNiAl2", "space_group": "Cmcm", "property": "electric field gradients and quadrupole couplings", "method": {"name": "r²SCAN", "program": "our DFT code", "known_error": "In our tests on 74 crystals, 83 quadrupole couplings of various elements lay typically 10% from the measured ones, and within 25% four times in five, though small ones can be far off."}, "notes": ["The gradients are for atoms at rest. Vzz is the tensor's principal value of largest size. A coupling is the size of eQVzz/h, for the isotope's tabulated quadrupole moment Q (Stone, IAEA, INDC(NDS)-0833, 2021).", "The gradient at Ni is less sure than the known error says. In our repeats of gradients over 0.3 × 10²¹ V/m² that passed our other checks, our DFT code's and VASP's sizes differed by over a quarter at 17 of 48 sites of Ni and 12 of 44 of Ir, against 4% of all others."], "caution": "Some of these results are doubtful; see the notes after them.", "structure": {"cell": {"a": 4.047, "b": 9.565, "c": 6.463}, "sites": [["Zr", "4c", 0, 0.0672, 0.25], ["Ni", "4c", 0, 0.792, 0.25], ["Al", "8f", 0, 0.3576, 0.0498]], "relaxed_in": "r²SCAN", "starting_structure": "a calculated one from the Open Quantum Materials Database"}, "values": {"sites": {"Zr": {"Vzz_1e21_V_per_m2": -5.5, "asymmetry": 0.45, "isotope": "91Zr", "quadrupole_coupling_size_MHz": 23.4, "highest_NQR_line_MHz": 6.78}, "Ni": {"Vzz_1e21_V_per_m2": 4.04, "asymmetry": 0.29, "isotope": "61Ni", "quadrupole_coupling_size_MHz": 15.8, "highest_NQR_line_MHz": 8.02}, "Al": {"Vzz_1e21_V_per_m2": 1.51, "asymmetry": 0.02, "Vzz_axis": "along b", "isotope": "27Al", "quadrupole_coupling_size_MHz": 5.37, "highest_NQR_line_MHz": 1.61}}}, "ground_state": {"method": "r²SCAN", "program": "our DFT code", "energy_above_hull_meV_per_atom": 5, "magnetic_order": "none"}, "notes_on_the_results": {"notes": ["Among the atoms of Al, Vzz lies along 2 different directions.", "By Löwdin's projections, Al's p orbital along the axis of Vzz holds 0.77 electrons, and the two across it 0.86 each on average. These counts move charge from anions to cations, so they compare only between sites with like neighbours, and to about 0.03 electron. In our tests an imbalance of under 0.2 electron followed the gradient poorly.", "At Zr and Ni, a coarser mesh of k-points may change the gradient by up to a quarter, or by 0.04 × 10²¹ V/m² where it is small."]}, "run_times": {"this_property": ["Our DFT code, r²SCAN single point with electric field gradients, 2 runs (8 atoms): 10 s (1,470 k-points) and 18 s (3,240 k-points) on 16 vCPUs (AMD EPYC).", "Our DFT code, r²SCAN single point (8 atoms, 800 k-points): 28 s on 4 vCPUs (AMD EPYC).", "Together these used 9.3 vCPU-minutes."]}}